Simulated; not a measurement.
{"formula": "MgAl6O10", "space_group": "Cm", "property": "effective masses", "method": {"name": "r²SCAN without spin–orbit coupling or phonons, as the bare bands' conductivity masses, averaged over each edge's carriers at 300 K", "program": "The DFT code and BoltzTraP2 26.3.1", "known_error": "We have no test on bands as narrow as its holes', whose masses depend strongly on the functional, and whose real carriers often hop as small polarons, while in our tests the electrons' masses of 12 semiconductors were 8% off HSE06's."}, "notes": ["A carrier's mass is the harmonic mean over directions.", "The distance to the next band is the least at one k-point, among the states within 0.1 eV of the edge.", "Values are capped at 50 mₑ. A heavier mass is only rough, and the interpolation's noise can make it far too light.", "The calculated cell is nearly 5 copies of a smaller one. That folds the bands, so the next band can be the same one, brought from another wavevector.", "The remaining notes are on the crystal's structure and ground state.", "The gap in r²SCAN is typically 20 to 30% too narrow, by our tests."], "caution": "The crystal's structure or ground state is in some doubt; see the notes after the results.", "structure": {"cell": {"a": 9.746, "b": 5.666, "c": 23.282, "beta": 98.05}, "sites": [["Mg", "2a", 0.0008, 0, -0.0002], ["Mg", "2a", 0.0526, 0, 0.149], ["Mg", "2a", 0.403, 0, 0.2022], ["Mg", "2a", 0.4592, 0, 0.3571], ["Al", "2a", 0.118, 0, 0.8705], ["Al", "2a", 0.1366, 0, 0.3768], ["Al", "2a", 0.1931, 0, 0.5945], ["Al", "2a", 0.2508, 0, 0.7514], ["Al", "2a", 0.326, 0, 0.9743], ["Al", "2a", 0.5124, 0, 0.5693], ["Al", "2a", 0.5252, 0, 0.0736], ["Al", "2a", 0.649, 0, 0.9435], ["Al", "2a", 0.7204, 0, 0.6755], ["Al", "2a", 0.7277, 0, 0.175], ["Al", "2a", 0.7959, 0, 0.4014], ["Al", "2a", 0.8544, 0, 0.5505], ["Al", "2a", 0.9262, 0, 0.7791], ["Al", "2a", 0.9303, 0, 0.276], ["Al", "4b", 0.0758, 0.2499, 0.4746], ["Al", "4b", 0.1779, 0.248, 0.2759], ["Al", "4b", 0.2772, 0.2479, 0.0736], ["Al", "4b", 0.3766, 0.2589, 0.8705], ["Al", "4b", 0.4766, 0.2455, 0.6758], ["O", "2a", 0.0647, 0, 0.7233], ["O", "2a", 0.0818, 0, 0.2314], ["O", "2a", 0.1633, 0, 0.5197], ["O", "2a", 0.1951, 0, 0.0266], ["O", "2a", 0.2634, 0, 0.3213], ["O", "2a", 0.277, 0, 0.8295], ["O", "2a", 0.3741, 0, 0.1169], ["O", "2a", 0.3794, 0, 0.6249], ["O", "2a", 0.4627, 0, 0.9225], ["O", "2a", 0.4906, 0, 0.4386], ["O", "2a", 0.5683, 0, 0.7117], ["O", "2a", 0.5981, 0, 0.2273], ["O", "2a", 0.6708, 0, 0.5286], ["O", "2a", 0.6765, 0, 0.0234], ["O", "2a", 0.7773, 0, 0.3212], ["O", "2a", 0.7923, 0, 0.8276], ["O", "2a", 0.8569, 0, 0.1187], ["O", "2a", 0.8769, 0, 0.6328], ["O", "2a", 0.973, 0, 0.918], ["O", "2a", 0.9826, 0, 0.4255], ["O", "4b", 0.0178, 0.2242, 0.8274], ["O", "4b", 0.0345, 0.2243, 0.3207], ["O", "4b", 0.1226, 0.2607, 0.6272], ["O", "4b", 0.1343, 0.2785, 0.1189], ["O", "4b", 0.2088, 0.2487, 0.4214], ["O", "4b", 0.231, 0.2312, 0.9226], ["O", "4b", 0.3192, 0.28, 0.227], ["O", "4b", 0.3287, 0.2643, 0.7232], ["O", "4b", 0.4182, 0.2219, 0.0264], ["O", "4b", 0.4422, 0.2539, 0.5306]], "relaxed_in": "r²SCAN", "starting_structure": "a calculated one from the Materials Project"}, "values": {"electron_mass_mₑ": 0.54, "electron_masses_by_direction_mₑ": {"along b": 0.41, "along a": 0.41, "normal to the ab plane": 1.4}, "electron_density_of_states_mass_mₑ": 0.52, "effective_density_of_conduction_states_at_300_K_per_cm3": 9.4e+18, "distance_to_the_next_conduction_band_eV": 0.33, "hole_mass_mₑ": 3.9, "hole_masses_by_direction_mₑ": {"along a": 1.5, "along b": 8.6, "normal to the ab plane": "over 50"}, "hole_density_of_states_mass_mₑ": 4.6, "effective_density_of_valence_states_at_300_K_per_cm3": 2.5e+20, "distance_to_the_next_valence_band_eV": 0.74}, "ground_state": {"method": "r²SCAN", "program": "dft", "energy_above_hull_meV_per_atom": 65, "magnetic_order": "none"}, "notes_on_the_results": {"notes": ["Holes: 1.53 mₑ along a, 8.56 along b and over 100000 normal to the ab plane, with a harmonic mean of 3.88. Their density-of-states mass, with all bands and valleys, is 4.64 mₑ. At the edge's own wavevector, the next band lies 0.81 eV lower. Among the states within 0.1 eV of the edge, that vertical distance falls to about 0.74 eV.", "The remaining notes are on the crystal's structure and ground state.", "Another structure of this formula, one from the Materials Project in space group Cm too but with its atoms arranged differently, lies 27 meV per atom below the crystal."]}, "run_times": {"this_property": ["r²SCAN single point with band energies, 6 runs (68 atoms, 16 k-points): from 16 s (bands at 1 k-point) to 4.5 min (bands at 320 k-points) on 16 vCPUs (Intel Xeon), summing to 14 min.", "BoltzTraP2, band interpolation and Boltzmann transport (68 atoms, 3 bands, 264 irreducible k-points): 2 s on 4 vCPUs (AMD EPYC).", "Together these used 3.7 vCPU-hours."]}}